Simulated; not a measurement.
{"formula": "ScMgRh2", "space_group": "P4/mmm", "property": "orbital make-up of the electronic states", "method": {"name": "r²SCAN, with Löwdin's projections of the states", "program": "our DFT code", "known_error": "In our tests on 61 crystals, our DFT code and VASP agreed within 0.05 eV on a centre and 1 point on a share nine times in ten, but another choice of orbitals often changes a share by 10 to 60% of itself, and typically moves a centre by 0.1 eV, or by 0.3 for an early metal's d and 0.7 for a metal's p."}, "notes": ["Our DFT code projects the states on free atoms' orbitals, made orthogonal by Löwdin's method, and our own script averages over energy, so counts and shares are approximate.", "A shell's centre is the mean energy of the middle 80% of its filled states, over all its element's atoms, and its marks are the means around their 10% and 90% points. Its count includes its share of the bonds, so a formally empty shell has one too.", "Energies are from the Fermi level, and states are counted down to −12 eV, or −17 for Sc 3d. A shell may have gaps between its marks, so its centre is a mean and needn't be a level. Weight in a distant band can pull a mark far out, and the centre too.", "Densities of states are of both spins, and are converged to about 5%, except beside narrow peaks and in dips. Those at the Fermi level are averaged over about 0.1 eV, so beside a steep edge they take in its tail.", "The rest of the states lies in shells that aren't named, such as most elements' outer s, or in no orbital, as between the atoms. Most metals' empty p shells aren't projected on, so their neighbours' counts and shares take in part of that weight.", "The d shell of Sc is wide enough to take in part of the neighbours' states, so its weight in the filled states and at the Fermi level can be too high."], "values": {"filled_shells": {"Sc 3d": {"electrons_per_atom": 1.8, "centre_eV": -2.48, "lower_mark_eV": -3.9, "upper_mark_eV": -0.7}, "Rh 4d": {"electrons_per_atom": 8.6, "centre_eV": -2.22, "lower_mark_eV": -3.6, "upper_mark_eV": -1.0}}, "states_at_the_fermi_level_per_eV_per_atom": 0.35, "mean_states_per_eV_per_atom_in_ranges_from_the_fermi_level": {"−1.5 to 0 eV": 0.99, "−0.3 to 0 eV": 0.39, "0 to 0.3 eV": 0.3, "0 to 1.5 eV": 0.3}, "shares_at_the_fermi_level_percent": {"Rh 4d": 50, "Sc 3d": 17, "the rest": 33}, "states_at_the_fermi_level_per_eV_per_atom_of_its_element": {"Sc 3d": 0.24, "Rh 4d": 0.35}}, "structure": {"cell": {"a": 4.418, "c": 3.189}, "sites": [["Sc", "1a", 0, 0, 0], ["Mg", "1c", 0.5, 0.5, 0], ["Rh", "2e", 0, 0.5, 0.5]], "relaxed_in": "r²SCAN", "starting_structure": "a calculated one from the Alexandria database"}, "ground_state": {"method": "r²SCAN", "program": "our DFT code", "energy_above_hull_meV_per_atom": 0, "magnetic_order": "none"}, "notes_on_the_results": {"notes": ["Within 1.5 eV of the Fermi level the density of states, per eV and atom and averaged over about 0.1 eV, is highest (1.92) at −1.35 eV. Within 1.5 eV of the Fermi level it is lowest (0.11) at +0.90 eV."]}, "run_times": {"this_property": ["Our DFT code, r²SCAN single point with density of states (4 atoms, 704 k-points, 4,725-point k-mesh for the density of states): 21 s on 4 vCPUs (AMD EPYC)."]}}